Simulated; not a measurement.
{"formula": "C12H18N2O3S", "space_group": "P-1", "property": "spin–orbit splittings at the band edges", "method": {"name": "r²SCAN with spin–orbit coupling", "program": "dft", "known_error": "In our tests on 11 semiconductors with no atom heavier than tellurium, r²SCAN's split-off energies were typically 5% under the measured ones (in Carrier and Wei, arXiv:cond-mat/0403409), while its gaps are usually too narrow, and its spin splittings have had only one test against measurement (Sakano et al., arXiv:1205.3005)."}, "notes": ["The bands, and so the gap, were made self-consistent with spin–orbit coupling, with no atom moved.", "The crystal has an inversion, which with time reversal keeps every level twofold, so no band's spins are split.", "Coordinates of k are in the reciprocal axes of the conventional cell.", "The remaining notes are on the crystal's structure and ground state.", "In a crystal of molecules, the gap in r²SCAN+rVV10 was typically 35 to 45% narrower than by G₀W₀ in our tests."], "values": {"r²SCAN_gap_without_the_coupling_eV": 4.21, "r²SCAN_gap_with_the_coupling_eV": 4.21, "valence_top_at": "zone-boundary point k = (0.5, 0, 0)", "conduction_bottom_at": "zone-boundary point k = (0.5, 0.5, 0)", "valence_spin_splitting_meV": 0, "valence_spin_splitting_coefficient_α_eV_Å": 0, "conduction_spin_splitting_meV": 0, "conduction_spin_splitting_coefficient_α_eV_Å": 0}, "structure": {"cell": {"a": 5.099, "b": 8.698, "c": 15.019, "alpha": 82.38, "beta": 78.92, "gamma": 76.71}, "sites": [["C", "2i", -0.0105, 0.3716, 0.1708], ["C", "2i", 0.0085, 0.6475, 0.1554], ["C", "2i", 0.0988, 0.4928, 0.1911], ["C", "2i", 0.1927, 0.3165, 0.8998], ["C", "2i", 0.2076, 0.5961, 0.8857], ["C", "2i", 0.2808, 0.4443, 0.59], ["C", "2i", 0.296, 0.4409, 0.9203], ["C", "2i", 0.2954, 0.1497, 0.9369], ["C", "2i", 0.3991, 0.1693, 0.5425], ["C", "2i", 0.3362, 0.8532, 0.4209], ["C", "2i", 0.3888, 0.7738, 0.3329], ["C", "2i", 0.4995, 0.4037, 0.6489], ["H", "2i", 0.0925, 0.7428, 0.1711], ["H", "2i", 0.1665, 0.7425, 0.6427], ["H", "2i", 0.1009, 0.3673, 0.5015], ["H", "2i", 0.2383, 0.0643, 0.9011], ["H", "2i", 0.2507, 0.4653, 0.2354], ["H", "2i", 0.3375, 0.8332, 0.7008], ["H", "2i", 0.1896, 0.8009, 0.4717], ["H", "2i", 0.292, 0.6916, 0.9008], ["H", "2i", 0.2697, 0.0915, 0.5828], ["H", "2i", 0.2012, 0.7942, 0.3042], ["H", "2i", 0.2114, 0.1315, 1.0093], ["H", "2i", 0.2499, 0.9795, 0.4091], ["H", "2i", 0.4137, 0.4601, 0.7119], ["H", "2i", 0.3372, 0.5361, 0.3863], ["H", "2i", 0.4515, 0.414, 0.9635], ["H", "2i", 0.4648, 0.1729, 0.7179], ["H", "2i", 0.5178, 0.1234, 0.9308], ["H", "2i", 0.4385, 0.1398, 0.472], ["O", "2i", 0.057, 0.0647, 0.1685], ["O", "2i", 0.136, 0.5818, 0.5835], ["O", "2i", 0.3314, 0.1693, 0.2578], ["N", "2i", 0.1542, 0.8321, 0.6832], ["N", "2i", 0.2462, 0.3332, 0.5431], ["S", "2i", 0.0769, 0.1794, 0.2264]], "relaxed_in": "r²SCAN+rVV10", "starting_structure": "a measured one from the Crystallography Open Database"}, "ground_state": {"method": "r²SCAN+rVV10", "program": "dft", "energy_above_hull_meV_per_atom": 148, "magnetic_order": "none"}, "notes_on_the_results": {"notes": ["Without the coupling, neither edge is a threefold level that lies clear of the other bands, so no split-off energy is given.", "The remaining notes are on the crystal's structure and ground state.", "Its volume ends 8% smaller and its cell's c ends 7% shorter than in the measured structure from which it began. The calculation leaves out thermal and zero-point expansion."]}, "run_times": {"this_property": ["r²SCAN single point, 2 runs (72 atoms): 5 s (16 k-points) and 12 s (64 k-points) on 16 vCPUs (AMD EPYC).", "r²SCAN single point with band energies, 2 runs (72 atoms, 16 k-points): 9 s (bands at 29 k-points) and 34 s (bands at 70 k-points) on 16 vCPUs.", "r²SCAN+SOC single point with band energies (72 atoms, 16 k-points, with a search for the band edges over many further k-points): 25 s on 16 vCPUs (AMD EPYC).", "Together these used 23 vCPU-minutes."]}}